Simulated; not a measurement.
{"formula": "CsLi2(OH)3", "space_group": "P2_1/m", "property": "Bader charges", "method": {"name": "r²SCAN, with Bader's analysis of the density", "program": "our DFT code", "known_error": "In our tests on over 100 crystals, our DFT code's and VASP's mean charges of an element differed by 0.01 e in the median, and by about 0.3 e at most, in perchlorates, where our DFT code's match a calculation with all the electrons."}, "notes": ["A Bader charge is not an oxidation state: in a salt it's usually smaller, and in an alloy it also counts how the atoms share the space.", "Our own script averages the atoms' charges, and gives any maximum of the density on a bond between two like atoms of a non-metal or metalloid to those atoms.", "The remaining notes are on the crystal's structure and ground state.", "The gap in r²SCAN is typically 20 to 30% too narrow, by our tests."], "caution": "The crystal's structure or ground state is in some doubt; see the notes after the results.", "values": {"mean_charges_e": {"Cs": 0.84, "Li": 0.89, "O": -1.4, "H": 0.52}, "mean_basin_volumes_Å3": {"Cs": 32.1, "Li": 3.1, "O": 18.5, "H": 2.8}}, "structure": {"cell": {"a": 6.321, "b": 5.291, "c": 6.354, "beta": 106.16}, "sites": [["Cs", "2e", 0.1563, 0.25, 0.2747], ["Li", "4f", 0.3497, 0.0035, 0.8156], ["O", "2e", 0.1182, 0.25, 0.7881], ["O", "2e", 0.5977, 0.25, 0.9295], ["O", "2e", 0.6838, 0.25, 0.4093], ["H", "2e", -0.0066, 0.25, 0.6592], ["H", "2e", 0.6219, 0.25, 0.5312], ["H", "2e", 0.7307, 0.25, 0.8842]], "relaxed_in": "r²SCAN", "starting_structure": "a calculated one from the Materials Project"}, "ground_state": {"method": "r²SCAN", "program": "our DFT code", "energy_above_hull_meV_per_atom": 0, "magnetic_order": "none"}, "notes_on_the_results": {"notes": ["The remaining notes are on the crystal's structure and ground state.", "Learned potentials relaxed some other structures of this formula and put them higher, and DFT didn't calculate them, so one may still be lower."]}, "run_times": {"this_property": ["Our DFT code, r²SCAN single point with Bader charges (18 atoms, 200 k-points): 7 s on 16 vCPUs (AMD EPYC)."]}}